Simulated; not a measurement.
{"material": "amorphous Sb₄₁Se₅₉", "family": "selector and phase-change alloys", "design": {"base": "Se", "second": "Sb", "second_percent": 41, "third": null, "third_percent": 0, "fourth": null, "fourth_percent": 0}, "nominal_atomic_percent": {"Sb": 41.0, "Se": 59.0}, "method": "One cell of this glass, which learned potentials quenched from the melt and DFT then relaxed. One cell's values scatter about the glass's. The melts were cooled under a load, which was chosen to bring six trial glasses near their measured densities. So fast a quench leaves more disorder than a real glass has, and the composition may really crystallise or unmix. VASP then calculated the cells in r²SCAN+rVV10 at one k-point, without spin. A cell counts as relaxed if no force is over 0.15 eV/Å. A learned potential proposes how the ions follow a strain or a field, and directions in which it slides are pinned. That can leave one cell's modulus a fifth too high. The moduli are Voigt's averages, an upper bound. Neighbours are counted within 0.4 Å of the sum of their covalent radii but not across four-membered rings, and their means are over the atoms. The mean bond length averages each kind of bond's median. The formation energy is from the elements' crystals and molecules, whose runs had their own cutoff and k-meshes, with no correction. The electrons' responses are plain r²SCAN's. The spectrum is of independent electrons on a finer mesh, with the empty bands raised by HSE06's shift. Tauc's line is fitted where α is 100,000 to 400,000 per cm. The index is at 1550 nm, from that spectrum alone. The index leaves out the defects' absorption, below the Tauc gap or under 0.25 eV in r²SCAN. A nearly gapless cell's index can be a fifth from the others'.", "check_against_measurements": {"summary": "Against measurements on chalcogenide films and glasses, this method's mean error, and its root-mean-square error in a change, were: density 3% low and 4% (32 cases, and 1 with no value); Young's modulus 14% low and 20% (32 cases); index 7% high and 11% (18 cases); dielectric constant κ 4% high and 24% (8 cases, and 2 with no value); Tauc gap 22% low and 29% (27 cases). Over amorphous materials of all sorts, they were 1% high and 2% for 50 bond lengths, and 1% high and 13% for 53 coordination numbers. Between like materials the Tauc gap did no better than predicting no change. There were too few cases to judge dielectric constant κ. No formation energy or thermal conductivity was compared.", "properties": {"density": {"bar": "met", "least_change_taken_as_resolved": "10%"}, "Young's modulus": {"bar": "missed, with an error in a change of 20%, against a bar of 13% and 44% for predicting no change", "least_change_taken_as_resolved": "22%"}, "refractive index": {"bar": "missed, with an error in a change of 11%, against a bar of 3.5% and 22% for predicting no change", "least_change_taken_as_resolved": "13%"}, "mean bond length": {"bar": "missed, with an error in a change of 2.7% among films, against a bar of 2% and 22% for predicting no change", "least_change_taken_as_resolved": "4%"}, "mean coordination number": {"bar": "missed, with an error in a change of 13% (15% among films), against a bar of 10% and 69% for predicting no change", "least_change_taken_as_resolved": "17%"}}, "failed": {"Tauc gap, between like materials": "an error in a change of 29%, against a bar of 9% and 24% for predicting no change"}}, "atoms_in_the_cell": {"Sb": 42, "Se": 60}, "density_g_per_cm3": 5.193, "mean_coordination": 2.451, "mean_bond_length_angstrom": 2.643, "formation_energy_ev_per_atom": -0.183, "failures": ["It gave no elastic constants. They came out unstable, which this method's noise can cause."], "structure_from_the_learned_potential": {"cubic_cell_side_angstrom": 14.457, "positions_angstrom": {"Sb": [[11.528, 10.362, 0.197], [0.297, 9.203, 12.622], [5.21, 0.803, 11.189], [13.781, 14.241, 10.524], [12.237, 9.944, 10.311], [5.004, 5.027, 1.927], [0.568, 9.168, 7.379], [12.806, 2.408, 6.105], [6.585, 6.981, 11.15], [12.051, 13.718, 3.853], [5.919, 8.692, 2.14], [7.211, 4.648, 7.641], [14.048, 6.506, 1.702], [9.691, 11.264, 3.405], [5.064, 6.728, 5.773], [7.473, 3.814, 13.563], [1.493, 14.315, 6.317], [6.614, 12.37, 13.861], [8.963, 0.5, 1.568], [10.211, 7.247, 11.388], [11.298, 11.992, 7.477], [2.822, 11.741, 14.398], [6.849, 9.307, 8.288], [10.534, 13.357, 12.483], [1.207, 13.916, 3.37], [11.304, 4.774, 8.702], [8.498, 3.706, 3.725], [2.396, 9.2, 4.253], [13.629, 6.662, 5.347], [2.365, 6.566, 10.248], [1.972, 14.238, 11.702], [4.058, 3.047, 5.861], [14.346, 4.103, 12.34], [10.471, 8.288, 6.922], [12.922, 1.131, 0.386], [2.468, 1.644, 0.115], [7.868, 12.885, 9.199], [6.712, 12.172, 5.54], [8.785, 2.13, 10.555], [11.268, 3.855, 2.668], [1.557, 2.946, 9.033], [4.939, 14.448, 2.886]], "Se": [[10.331, 13.979, 9.896], [0.99, 2.463, 6.003], [1.835, 9.048, 9.652], [12.482, 8.128, 13.612], [12.927, 14.31, 6.443], [3.419, 12.317, 3.158], [9.699, 10.871, 12.801], [5.524, 11.586, 7.835], [13.709, 11.445, 8.746], [6.844, 3.928, 10.968], [2.109, 7.258, 5.935], [11.546, 5.978, 1.254], [14.431, 4.828, 3.687], [4.909, 7.563, 8.213], [2.253, 11.657, 11.816], [11.037, 6.201, 5.345], [6.847, 0.943, 9.095], [12.632, 2.541, 8.72], [13.42, 1.372, 3.117], [12.367, 7.78, 8.799], [3.941, 3.798, 8.367], [8.529, 6.863, 9.346], [5.701, 12.713, 11.373], [7.721, 6.465, 5.839], [9.478, 1.22, 4.046], [0.914, 14.023, 0.359], [7.616, 12.542, 2.412], [10.607, 2.636, 0.473], [3.738, 7.46, 1.588], [0.301, 3.376, 0.428], [8.708, 13.444, 6.683], [9.404, 3.246, 7.702], [3.064, 1.883, 2.668], [9.904, 10.433, 9.117], [4.966, 4.51, 13.814], [2.245, 3.326, 11.619], [4.985, 14.327, 0.182], [9.857, 9.207, 1.837], [11.928, 10.091, 5.695], [6.923, 2.773, 1.912], [2.072, 10.936, 6.228], [4.093, 0.43, 5.96], [13.018, 12.525, 12.346], [12.837, 1.789, 11.993], [6.624, 2.705, 5.911], [10.976, 4.753, 11.341], [6.438, 9.602, 10.802], [3.247, 0.121, 9.453], [11.118, 13.397, 1.157], [13.924, 11.966, 3.405], [0.38, 5.359, 9.063], [0.995, 9.932, 0.553], [13.728, 8.453, 3.436], [7.843, 1.159, 12.889], [8.285, 7.04, 13.163], [7.213, 6.374, 2.169], [5.103, 10.256, 14.059], [8.164, 9.987, 5.085], [1.457, 6.828, 12.726], [5.059, 9.171, 4.767]]}}, "structure_relaxed_by_dft": {"cubic_cell_side_angstrom": 14.66, "positions_angstrom": {"Sb": [[11.622, 10.504, 0.136], [0.294, 9.497, 12.777], [5.304, 0.709, 11.378], [14.1, 14.449, 10.681], [12.37, 10.098, 10.373], [5.131, 5.189, 1.948], [0.603, 9.262, 7.464], [12.925, 2.615, 6.198], [6.665, 7.086, 11.303], [12.198, 13.87, 3.987], [6.177, 8.852, 2.038], [7.224, 4.809, 7.693], [14.015, 6.548, 1.508], [9.854, 11.394, 3.417], [5.216, 6.981, 5.702], [7.575, 3.862, 13.797], [1.351, 14.624, 6.422], [6.867, 12.542, 14.164], [9.112, 0.478, 1.636], [10.305, 7.276, 11.589], [11.555, 11.985, 7.362], [2.861, 11.873, 0.118], [6.979, 9.341, 8.368], [10.717, 13.56, 12.557], [1.218, 14.037, 3.516], [11.237, 4.869, 8.841], [8.668, 3.741, 3.639], [2.515, 9.527, 4.427], [13.803, 6.834, 5.173], [2.33, 6.706, 10.417], [2.082, 14.28, 11.89], [3.971, 3.065, 6.098], [14.549, 3.983, 12.716], [10.658, 8.24, 7.024], [13.052, 0.915, 0.506], [2.567, 1.435, 0.176], [8.081, 13.095, 9.328], [6.903, 12.382, 5.693], [8.804, 2.199, 10.746], [11.353, 3.93, 2.56], [1.482, 3.089, 9.246], [4.966, 14.642, 3.022]], "Se": [[10.523, 14.202, 10.027], [0.912, 2.607, 6.126], [1.805, 9.179, 9.768], [12.657, 8.317, 13.784], [12.95, 0.061, 6.477], [3.47, 12.496, 3.371], [9.878, 11.065, 12.841], [5.77, 11.712, 7.97], [13.847, 11.603, 8.79], [6.922, 3.993, 11.184], [2.109, 7.49, 5.964], [11.437, 6.116, 1.248], [14.571, 4.959, 3.551], [4.943, 7.706, 8.189], [2.471, 11.712, 12.128], [11.23, 6.205, 5.428], [6.916, 0.915, 9.268], [12.641, 2.695, 8.766], [13.57, 1.264, 3.097], [12.517, 7.857, 8.997], [3.931, 3.711, 8.628], [8.641, 6.949, 9.514], [5.874, 12.861, 11.726], [7.808, 6.643, 5.878], [9.638, 1.256, 4.071], [1.063, 13.958, 0.275], [7.834, 12.824, 2.598], [10.93, 2.544, 0.388], [3.975, 7.641, 1.53], [0.412, 3.168, 0.516], [8.865, 13.707, 6.854], [9.364, 3.352, 7.788], [3.08, 1.819, 2.722], [10.092, 10.644, 9.087], [5.074, 4.544, 14.056], [2.254, 3.494, 11.798], [5.097, 14.414, 0.333], [9.849, 9.406, 1.722], [12.108, 9.979, 5.718], [7.007, 2.783, 1.9], [2.131, 11.132, 6.471], [4.013, 0.465, 6.144], [13.235, 12.765, 12.474], [13.159, 1.854, 12.042], [6.552, 2.915, 5.999], [11.041, 4.762, 11.495], [6.581, 9.688, 10.883], [3.393, 14.606, 9.662], [11.235, 13.54, 1.222], [14.103, 12.104, 3.812], [0.367, 5.493, 9.174], [0.902, 10.147, 0.559], [13.801, 8.536, 3.201], [7.934, 1.216, 13.062], [8.331, 7.123, 13.32], [7.39, 6.433, 2.094], [5.507, 10.354, 14.349], [8.356, 10.212, 5.206], [1.55, 7.192, 12.877], [5.184, 9.436, 4.794]]}}, "run_times": ["melt and quench on a learned NEP in LAMMPS, and an anneal on PET-MAD-S 1.6, 6 runs (98 to 102 atoms): 839 to 1,061 s each on 4 vCPUs (AMD EPYC).", "r²SCAN+rVV10 relaxation in VASP, 5 runs (98 to 102 atoms): 662 to 2,339 s each on 16 vCPUs (AMD EPYC).", "r²SCAN response to a field in VASP, 3 runs (98 to 102 atoms): 896 to 1,610 s each on 16 vCPUs (AMD EPYC, Intel Xeon).", "r²SCAN+rVV10 force constants in VASP, 3 runs (98 to 102 atoms): 415 to 604 s each on 16 vCPUs (AMD EPYC).", "r²SCAN+rVV10 elastic constants in VASP, 4 runs (98 to 102 atoms): 655 to 1,092 s each on 16 vCPUs (AMD EPYC, Intel Xeon).", "HSE06 levels in VASP, 3 runs (98 to 102 atoms): 147 to 196 s each on 16 vCPUs (AMD EPYC, Intel Xeon).", "r²SCAN optical spectrum in VASP, 3 runs (98 to 102 atoms): 347 to 614 s each on 16 vCPUs (AMD EPYC, Intel Xeon).", "r²SCAN+rVV10 elastic constants in VASP, with no result: 1,544 s on 16 vCPUs (AMD EPYC)."]}